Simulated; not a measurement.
{"formula": "CuMg3O4", "space_group": "Pm-3m", "property": "quasiparticle band gap", "method": {"name": "G₀W₀ from HSE06, without phonons or spin–orbit coupling", "program": "VASP 6.6.1", "known_error": "In our tests on 15 magnetic insulators of 3d metals, G₀W₀ from HSE06 was within 0.45 eV of the measured gap, mostly an optical one, in five of divalent manganese, and 0.8 to 1.8 eV too wide in the others, but in one more, which r²SCAN leaves nearly without a gap, it was 1.1 eV too narrow."}, "notes": ["The remaining notes are on the crystal's structure and ground state.", "Without a U, r²SCAN can turn an insulating oxide or halide with moments into a metal.", "r²SCAN can give a metal moments that are too large, or that the real one lacks, and can choose the wrong order."], "caution": "The crystal's structure or ground state is in some doubt; see the notes after the results.", "structure": {"cell": {"a": 4.199}, "sites": [["Cu", "1a", 0, 0, 0], ["Mg", "3c", 0, 0.5, 0.5], ["O", "1b", 0.5, 0.5, 0.5], ["O", "3d", 0.5, 0, 0]], "relaxed_in": "r²SCAN", "starting_structure": "a calculated one from the Materials Project"}, "values": {"band_gap_eV": null}, "ground_state": {"method": "r²SCAN", "program": "our DFT code", "energy_above_hull_meV_per_atom": 30, "band_gap_eV": 0.0, "magnetic_order": "antiferromagnetic"}, "notes_on_the_results": {"notes": ["G₀W₀ gives no result, since VASP's run in HSE06 ended with no gap, and so would screen the crystal as a metal. The ground state has a gap, so that run settled in another state.", "The remaining notes are on the crystal's structure and ground state.", "In its magnetic order, a distortion strains the crystal by up to 0.3%, which is averaged out in the structure that is given."]}, "run_times": {"this_property": ["Our DFT code, HSE06 single point with band energies (16 atoms, 128 k-points, bands at 2 k-points, spin-polarised): 39 s on 16 vCPUs (AMD EPYC 9R45).", "Our DFT code, PBEsol+U single point, 6 runs (16 atoms, 18 k-points, spin-polarised): 4 to 8 s each on 4 vCPUs, summing to 33 s.", "Our DFT code, PBEsol+U search for the lowest filling of the orbitals (16 atoms, 18 k-points, spin-polarised, light settings): 3 s on 4 vCPUs (Intel Xeon 6975P-C).", "Our DFT code, HSE06 single point with band energies (16 atoms, 128 k-points, bands at 2 k-points, spin-polarised): 3.2 min on 16 vCPUs (AMD EPYC)."]}}